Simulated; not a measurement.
{"formula": "CsAu", "space_group": "Pm-3m", "property": "the gap and the moments in a hybrid functional", "method": {"name": "a hybrid functional, starting from the crystal as relaxed in r²SCAN", "program": "dft", "settings": {"hybrid": "r2SCAN0"}, "run_in": "r²SCAN0", "as_run": ["The DFT code calculated the crystal as relaxed in r²SCAN, with no atom moved, in r²SCAN0, which has 25% exact exchange at every range, with the rest of exchange and correlation from r²SCAN."], "in_general": "Bands and any moments are made self-consistent in the hybrid from the ground state's magnetic order, with atoms held and without spin–orbit coupling. The less a crystal screens, the more exact exchange it needs. In our tests against 125 nonmagnetic solids' measured gaps, HSE06 was mostly nearer where PBE0 gave under 5 eV, which averaged 0.5 too wide. PBE0 was nearer above. Beyond 6.5 eV both fell short. The DFT code gives the levels and the moments, and our own scripts find the band edges among them."}, "notes": ["The DFT code calculated the crystal as relaxed in r²SCAN, with no atom moved, in r²SCAN0, which has 25% exact exchange at every range, with the rest of exchange and correlation from r²SCAN."], "values": {"band_gap_by_r²SCAN0_in_eV": 2.03}, "structure": {"cell": {"a": 4.274}, "sites": [["Cs", "1a", 0, 0, 0], ["Au", "1b", 0.5, 0.5, 0.5]], "relaxed_in": "r²SCAN", "starting_structure": "a measured one from the Crystallography Open Database"}, "notes_on_the_results": {"notes": ["Band gap (r²SCAN0): 2.03 eV, indirect, from R to X. The least direct gap is 2.66 eV, at R. r²SCAN's own gap is 1.32 eV, and its least direct gap is 1.88 eV."]}, "run_times": {"this_calculation": ["r²SCAN0 single point (2 atoms, 256 k-points): 5 s on 16 vCPUs (AMD EPYC)."]}}